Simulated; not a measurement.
{"reaction": "IrCl(cod) → Ir(cod) + Cl", "what": "Loss of Cl from chloro(1,5-cyclooctadiene)iridium as a radical, in the gas", "ligands": {"cod": "1,5-cyclooctadiene"}, "about": "Each species is calculated as one uncharged molecule in vacuum, in its lowest form found, whatever its form in a real solid, liquid or vapour. Molecules are chosen to fill series, and some have never been made.", "series": ["Loss of X from Ir(cod)X as a radical, in the gas"], "method": {"program": "The DFT code, in Gaussian basis sets, with all electrons and scalar relativity (X2C).", "structures": "Shapes, conformers and spins were searched with the learned potential OrbMol-v2. The lowest few of each spin were then relaxed in PBE0-D3(BJ), which also gave the harmonic vibrations. That used x2c-TZVPPall on C and H, and the energies' basis on other atoms.", "energies": "Single points on those structures, each with a search for lower electronic states, in x2c-TZVPPall (quadruple zeta from K on) with added diffuse functions, and with no counterpoise correction. Open shells are unrestricted, and so is a singlet where that lowers it. Each species has the spin that is lowest in ωB97M-V, which is the main method. ωB97M(2) is a double hybrid. Its second-order term can fail badly for a partly filled d shell, above all in the first row.", "CCSD(T)": "On restricted Hartree–Fock orbitals, in x2c-TZVPPall, plus MP2's change on going to x2c-QZVPPall with added diffuse functions. Hf to Hg instead have cc-pwCVTZ-PP and cc-pwCVQZ-PP, with core potentials. The valence is correlated, with any shells just under it, and the rest is frozen. It isn't extrapolated to a complete basis.", "thermal_terms": "An ideal gas at 1 bar, of rigid rotors with PBE0-D3(BJ)'s unscaled harmonic vibrations. The entropy of modes under about 100 cm⁻¹ is damped by Grimme's formula. Only one conformer counts, so entropies and free energies of floppy molecules are rough. All the methods share these terms, and the spin–orbit shift.", "charges_and_bond_orders": "Intrinsic charges and spin populations come from the DFT code's own form of intrinsic atomic orbitals, and bond orders are Wiberg–Mayer indices in similar orbitals.", "spin_orbit_coupling": "Its shift is that of self-consistent two-component PBE0, in a triple-zeta basis with spin–orbit core potentials on heavy atoms. A light degenerate radical has its first-order lowering instead, and a free F, Cl or Br atom has its hydride's shift plus that lowering (an atom's from the DFT code's built-in PBE atom)."}, "check_against_measurements": "This reaction counts as unchecked, as the check had too few cases like it. On 30 measured transition metals' bond enthalpies (nearly all to F, Cl or methyl, and none of them to Zr or Hf), ωB97M-V is off by a mean of 18 kJ/mol (4.8%), and passes the marks that were set beforehand.", "check_of_the_search": "Of 139 random reactions that were searched again, with 2.5 times the effort and other random starts, 0 of 263 species and 2 of 32 saddles came out over 4 kJ/mol lower. The largest fall in a barrier was 41 kJ/mol (13%). The reaction enthalpies moved by a mean of 0.1 kJ/mol (0.04%). That leaves out 1 whose repeat hadn't ended.", "products_less_reactants": {"enthalpy_at_298_K_kJ_per_mol": {"ωB97M-V": 451.6, "PBE0-D3(BJ)": 451.2, "r²SCAN-D4": 458.4, "ωB97M(2)": 460.9, "CCSD(T)": 448.9}, "agreement": "The 5 values agree on its sign. They span 12 kJ/mol, or 3% of ωB97M-V's.", "its_parts_kJ_per_mol": {"ωB97M-V electronic energy": 466.6, "spin–orbit shift": -7.5, "PBE0-D3(BJ) zero-point energy": -9.9, "heating to 298 K": 2.4}, "PBE0-D3(BJ)_entropy_at_298_K_J_per_mol_K": 134, "ωB97M-V_Gibbs_energy_at_1_bar_kJ_per_mol": {"298 K": 412, "500 K": 383, "700 K": 354}, "D3(BJ)_dispersion's_part_of_PBE0's_value_kJ_per_mol": 8.5}, "the_broken_bond_in_PBE0-D3(BJ)": {"ligand": "Cl", "distances_Å": {"Ir–Cl": 2.269}, "bond_order": 0.57, "relaxed_force_constant_N_per_m": 218, "ligand's_intrinsic_charge_e": -0.53, "ligand's_Bader_charge_e": -0.57, "electronic_energy_to_part_the_unrelaxed_fragments_kJ_per_mol": 480, "their_relaxation_afterwards_kJ_per_mol": {"the rest": -14, "the ligand": 0}}, "ceilings_on_the_rate": {"method": "A rough ceiling, as no path was searched: the equilibrium constant, times the rate at which the two products would rejoin if every collision of hard spheres 5 Å across did so, and at most kT/h. A barrier to rejoining, a change of spin or the need to line up makes the real rate lower, perhaps by powers of ten. It's the forward rate alone, in the high-pressure limit, so a small molecule at a reactor's pressure can be far slower, and a surface far faster. The rates aren't checked against measurements, and an error of 10 kJ/mol changes one 8-fold at 300 °C. The methods share their entropies, whose error can be tenfold too, and isn't in the spread.", "200 °C": {"log10_of_the_rate_per_s": {"ωB97M-V": -32.9, "PBE0-D3(BJ)": -32.8, "r²SCAN-D4": -33.6, "ωB97M(2)": -33.9, "CCSD(T)": -32.6}, "spread_across_methods_in_powers_of_ten": 1.3, "in_ωB97M-V": {"set_by": "the products' parting", "ΔH_kJ_per_mol": 452, "log10_of_the_prefactor_of_exp(−ΔH/RT)_per_s": 17.1}}, "300 °C": {"log10_of_the_rate_per_s": {"ωB97M-V": -24.1, "PBE0-D3(BJ)": -24.1, "r²SCAN-D4": -24.8, "ωB97M(2)": -25.0, "CCSD(T)": -23.9}, "spread_across_methods_in_powers_of_ten": 1.1, "in_ωB97M-V": {"set_by": "the products' parting", "ΔH_kJ_per_mol": 453, "log10_of_the_prefactor_of_exp(−ΔH/RT)_per_s": 17.1}}, "400 °C": {"log10_of_the_rate_per_s": {"ωB97M-V": -18.0, "PBE0-D3(BJ)": -18.0, "r²SCAN-D4": -18.5, "ωB97M(2)": -18.7, "CCSD(T)": -17.8}, "spread_across_methods_in_powers_of_ten": 0.9, "in_ωB97M-V": {"set_by": "the products' parting", "ΔH_kJ_per_mol": 453, "log10_of_the_prefactor_of_exp(−ΔH/RT)_per_s": 17.1}}}, "species": [{"species": "IrCl(cod)", "name": "chloro(1,5-cyclooctadiene)iridium", "formula": "C8H12ClIr", "spin": "singlet", "spins_tried": ["singlet", "triplet"], "starts_relaxed": {"by the learned potential": 46, "by DFT, until clearly higher": 2}, "in_PBE0-D3(BJ)": {"bonds_to_the_centre": [{"ligand": "Cl", "count": 1, "distances_Å": {"Ir–Cl": 2.269}, "bond_order": 0.57, "relaxed_force_constant_N_per_m": 218, "ligand's_intrinsic_charge_e": -0.53}, {"ligand": "cod", "count": 1, "binds": "by 4 of its 4 possible donor atoms", "distances_Å": {"Ir–C": [2.041, 2.045, 2.084, 2.104]}, "sum_of_those_bonds'_orders": 2.62, "ligand's_intrinsic_charge_e": -0.11}], "angles_degrees": {"Cl–Ir–cod": [145]}, "centre's_charge_e": {"intrinsic": 0.63, "Bader": 0.57}, "dipole_moment_D": 4.38, "highest_filled_level_eV": -6.33, "orbital_gap_eV": 4.27, "zero_point_energy_kJ_per_mol": 484.7, "entropy_at_298_K_J_per_mol_K": 414, "strongest_harmonic_infrared_bands_[cm⁻¹,km/mol]": [[359, 36], [3030, 68], [3072, 62], [3109, 39], [3124, 39]], "atoms_Å": "Ir 0.000 0.000 0.000; Cl -0.595 -2.079 0.685; C 1.963 1.672 -1.625; C 2.674 0.368 -1.256; C 2.015 -0.316 -0.089; C 1.662 0.338 1.144; C 1.971 1.796 1.428; C 0.788 2.691 1.051; C -0.040 2.083 -0.055; C 0.490 1.598 -1.278; H 2.420 2.522 -1.115; H 2.078 1.865 -2.693; H 3.737 0.537 -1.046; H 2.635 -0.321 -2.103; H 2.214 -1.384 -0.025; H 1.616 -0.302 2.022; H 2.202 1.915 2.487; H 2.872 2.087 0.885; H 1.129 3.696 0.779; H 0.138 2.810 1.921; H -1.079 2.415 -0.071; H -0.186 1.585 -2.131"}}, {"species": "Ir(cod)", "name": "(1,5-cyclooctadiene)iridium", "formula": "C8H12Ir", "spin": "doublet", "⟨S²⟩_in_ωB97M-V": 0.758, "spins_tried": ["doublet", "quartet"], "starts_relaxed": {"by the learned potential": 46, "by DFT, until clearly higher": 2}, "in_PBE0-D3(BJ)": {"bonds_to_the_centre": [{"ligand": "cod", "count": 1, "binds": "by 4 of its 4 possible donor atoms", "distances_Å": {"Ir–C": [2.071, 2.071, 2.076, 2.076]}, "sum_of_those_bonds'_orders": 2.64, "ligand's_intrinsic_charge_e": -0.36}], "centre's_charge_e": {"intrinsic": 0.36, "Bader": 0.21}, "centre's_intrinsic_spin_population": 0.77, "dipole_moment_D": 0.17, "highest_filled_level_eV": -4.31, "orbital_gap_eV": 2.79, "zero_point_energy_kJ_per_mol": 474.8, "entropy_at_298_K_J_per_mol_K": 383, "strongest_harmonic_infrared_bands_[cm⁻¹,km/mol]": [[387, 34], [3019, 80], [3063, 71], [3108, 66], [3117, 54]], "atoms_Å": "Ir 0.000 0.000 0.000; C 2.768 0.505 0.814; C 1.932 1.067 1.983; C 0.456 0.720 1.887; C -0.498 1.578 1.253; C -0.142 2.872 0.560; C 1.035 2.747 -0.432; C 1.162 1.361 -1.040; C 1.993 0.344 -0.472; H 3.146 -0.483 1.089; H 3.653 1.137 0.660; H 2.336 0.684 2.922; H 2.038 2.153 2.032; H 0.074 0.077 2.680; H -1.521 1.530 1.624; H 0.078 3.660 1.291; H -1.031 3.201 0.017; H 1.973 3.004 0.065; H 0.905 3.484 -1.226; H 1.001 1.306 -2.117; H 2.407 -0.391 -1.161"}}, {"species": "Cl", "name": "chlorine atom", "formula": "Cl", "smiles": "[Cl]", "spin": "doublet", "⟨S²⟩_in_ωB97M-V": 0.752}], "run_times": ["search over shapes, conformers and spins, with the learned potential OrbMol-v2, 2 runs (21 to 22 atoms): 91 to 116 s each on 4 vCPUs (AMD EPYC).", "PBE0-D3(BJ) relaxations and vibrations, in the DFT code (22 atoms): 325 s on 16 vCPUs (AMD EPYC).", "single points in four functionals, with PBE0's charges and bond orders, in the DFT code (22 atoms): 373 s on 16 vCPUs (AMD EPYC).", "PBE0-D3(BJ) relaxations and vibrations, in the DFT code (21 atoms): 680 s on 8 vCPUs (AMD EPYC).", "single points in four functionals, with PBE0's charges and bond orders, in the DFT code (21 atoms): 420 s on 8 vCPUs (AMD EPYC).", "PBE0-D3(BJ) relaxations and vibrations, in the DFT code (1 atoms): 5 s on 4 vCPUs (Intel Xeon).", "single points in four functionals, with PBE0's charges and bond orders, in the DFT code (1 atoms): 7 s on 4 vCPUs (Intel Xeon).", "PBE0 single points without and with spin–orbit coupling, in the DFT code, 2 runs (21 to 22 atoms): 30 to 120 s each on 8 vCPUs (AMD EPYC).", "CCSD(T) in a triple-zeta basis, and MP2 in a quadruple-zeta one, in the DFT code, 2 runs (21 to 22 atoms): 41 to 105 s each on one H200.", "PBE0 single points without and with spin–orbit coupling, in the DFT code (2 atoms): 3 s on 4 vCPUs (AMD EPYC).", "CCSD(T) in a triple-zeta basis, and MP2 in a quadruple-zeta one, in the DFT code (1 atoms): 4 s on 4 vCPUs (AMD EPYC).", "PBE0-D3(BJ) single points of the two unrelaxed fragments, in the DFT code (21 atoms): 45 s on 8 vCPUs (Intel Xeon)."]}